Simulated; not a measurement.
{"formula": "NaTa2Si2O8(PO4)", "space_group": "Cc", "property": "Bader charges", "method": {"name": "r²SCAN, with Bader's analysis of the density", "program": "our DFT code", "known_error": "In our tests on over 100 crystals, our DFT code's and VASP's mean charges of an element differed by 0.01 e in the median, and by about 0.3 e at most, in perchlorates, where our DFT code's match a calculation with all the electrons."}, "notes": ["Sites are numbered by element in the order of the structure's list, and are given only where an element's atoms differ by 0.05 e or more.", "A Bader charge is not an oxidation state: in a salt it's usually smaller, and in an alloy it also counts how the atoms share the space.", "Our own script averages the atoms' charges, and gives any maximum of the density on a bond between two like atoms of a non-metal or metalloid to those atoms.", "The values leave out spin–orbit coupling.", "The remaining notes are on the crystal's structure and ground state.", "In a wide-gap oxide of Ti, V, Nb, Ta, Mo or W, the gap in r²SCAN is typically 0 to 15% below the measured edge of absorption, by our tests."], "values": {"mean_charges_e": {"Na": 0.91, "Ta": 3.16, "Si": 3.34, "P": 3.92, "O": -1.49}, "charges_of_unlike_sites_e": {"O1": -1.5, "O2": -1.5, "O3": -1.46, "O4": -1.51, "O5": -1.47, "O6": -1.46, "O7": -1.49, "O8": -1.44, "O9": -1.47, "O10": -1.51, "O11": -1.52, "O12": -1.5}, "mean_basin_volumes_Å3": {"Na": 9.8, "Ta": 8.9, "Si": 2.8, "P": 2.8, "O": 17.0}}, "structure": {"cell": {"a": 15.211, "b": 8.776, "c": 9.015, "beta": 124.67}, "sites": [["Na", "4a", 0.0041, 0.2476, 0.0001], ["Ta", "4a", 0.1394, 0.2489, 0.4282], ["Ta", "4a", 0.3548, 0.2561, 0.0717], ["Si", "4a", 0.1046, 0.1062, 0.7488], ["Si", "4a", 0.2475, 0.4613, 0.2495], ["P", "4a", 0.3913, 0.1063, 0.7506], ["O", "4a", 0.0066, 0.19, 0.7386], ["O", "4a", 0.0966, 0.0764, 0.2617], ["O", "4a", 0.1022, 0.1427, 0.5706], ["O", "4a", 0.1659, 0.3559, 0.2638], ["O", "4a", 0.1808, 0.4302, 0.5743], ["O", "4a", 0.2147, 0.1699, 0.925], ["O", "4a", 0.289, 0.169, 0.5807], ["O", "4a", 0.3196, 0.433, 0.928], ["O", "4a", 0.3301, 0.3532, 0.2374], ["O", "4a", 0.3951, 0.1426, 0.9196], ["O", "4a", 0.3989, 0.0662, 0.2378], ["O", "4a", 0.4858, 0.181, 0.7594]], "relaxed_in": "r²SCAN", "starting_structure": "a calculated one from the Materials Project"}, "ground_state": {"method": "r²SCAN", "program": "our DFT code", "energy_above_hull_meV_per_atom": 2, "magnetic_order": "none"}, "notes_on_the_results": {"notes": ["The basins leave out 3% of the cell, where the density is under 0.001 electrons per bohr³."]}, "run_times": {"this_property": ["Our DFT code, r²SCAN single point with Bader charges (36 atoms, 72 k-points): 77 s on 16 vCPUs (Intel Xeon)."]}}